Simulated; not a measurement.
{"formula": "Ca2Cu[B(OH)4]2(OH)4", "space_group": "P-1", "property": "effective masses", "method": {"name": "r²SCAN without spin–orbit coupling or phonons, as the bare bands' conductivity masses, averaged over each edge's carriers at 300 K", "program": "The DFT code and BoltzTraP2 26.3.1", "known_error": "We have no test on magnets or on bands as narrow as its electrons' and holes', whose masses depend strongly on the functional, and whose real carriers often hop as small polarons."}, "notes": ["A carrier's mass is the harmonic mean over directions.", "The distance to the next band is the least at one k-point, among the states within 0.1 eV of the edge.", "The moments are held in their order, which a real crystal may have lost at 300 K. Another order, even of nearly the same energy, can halve or double a heavy mass.", "Values are capped at 50 mₑ. A heavier mass is only rough, and the interpolation's noise can make it far too light.", "The remaining notes are on the crystal's structure and ground state.", "A real form can lie above another if it is made at high pressure or temperature. DFT can also misrank two forms, as r²SCAN puts rutile above anatase, and hcp Co above bcc.", "r²SCAN can choose the wrong magnetic order, or give one to a crystal that really has none."], "caution": "Some of these results are doubtful; see the notes after them.", "structure": {"cell": {"a": 5.666, "b": 5.692, "c": 8.032, "alpha": 83.28, "beta": 70.84, "gamma": 89.14}, "sites": [["Ca", "2i", 0.2235, 0.4957, 0.7619], ["Cu", "1a", 0, 0, 0], ["H", "2i", 0.0489, 0.0452, 0.6285], ["H", "2i", 0.2029, 0.2277, 0.1759], ["H", "2i", 0.1928, 0.636, 0.3794], ["H", "2i", 0.3021, 0.7091, 0.0417], ["H", "2i", 0.4391, 0.06, 0.8983], ["H", "2i", 0.4819, -0.0044, 0.3835], ["B", "2i", 0.2499, 0.2824, 0.4095], ["O", "2i", 0.1038, 0.2119, 0.5969], ["O", "2i", 0.0948, 0.2432, 0.2981], ["O", "2i", 0.1453, 0.6932, 0.0205], ["O", "2i", 0.3153, 0.1735, 0.9475], ["O", "2i", 0.3246, 0.5328, 0.3954], ["O", "2i", 0.4896, 0.1638, 0.3494]], "relaxed_in": "r²SCAN", "starting_structure": "a measured one from the Crystallography Open Database"}, "values": {"electron_mass_mₑ": "over 50", "electron_masses_by_direction_mₑ": {"at 5° from [110]": "over 50", "at 8° from [1−10]": "over 50", "at 10° from the normal to the ab plane": "over 50"}, "electron_density_of_states_mass_mₑ": 22, "effective_density_of_conduction_states_at_300_K_per_cm3": 2.6e+21, "distance_to_the_next_conduction_band_of_its_spin_eV": 1.87, "hole_mass_mₑ": "over 50", "hole_masses_by_direction_mₑ": {"at 7° from [110]": 50, "at 11° from [1−10]": "over 50", "at 9° from the normal to the ab plane": "over 50"}, "hole_density_of_states_mass_mₑ": 20, "effective_density_of_valence_states_at_300_K_per_cm3": 2.2e+21, "distance_to_the_next_valence_band_of_its_spin_eV": 0.88}, "ground_state": {"method": "r²SCAN", "program": "dft", "energy_above_hull_meV_per_atom": 7, "magnetic_order": "antiferromagnetic"}, "notes_on_the_results": {"notes": ["Electrons: 170 mₑ at 5° from [110], 420 at 8° from [1−10] and 1100 at 10° from the normal to the ab plane, with a harmonic mean of 330. Their density-of-states mass, with all bands and valleys, is 21.9 mₑ. At the edge's own wavevector, the next band of its spin lies 3.15 eV higher. Among the states within 0.1 eV of the edge, that vertical distance falls to about 1.87 eV.", "Holes: 49.9 mₑ at 7° from [110], 310 at 11° from [1−10] and 560 at 9° from the normal to the ab plane, with a harmonic mean of 120. Their density-of-states mass, with all bands and valleys, is 19.9 mₑ. At the edge's own wavevector, the next band of its spin lies 0.91 eV lower. Among the states within 0.1 eV of the edge, that vertical distance falls to about 0.88 eV.", "The gap of these bands, 2.00 eV, is well under HSE06's, 4.40, but HSE06 can overstate the gaps of such compounds, so either may be the nearer.", "The magnetic cell is twice as large as the crystal's primitive cell. That folds the bands, so the next band can be the same one, brought from another wavevector.", "The remaining notes are on the crystal's structure and ground state.", "The crystal lies 7 meV per atom above another structure of this formula, a measured one (COD 1565024) in space group P-1 too but with its atoms arranged differently.", "Without a U, the gap in r²SCAN of a compound with moments on an open d shell can be several times too narrow."]}, "run_times": {"this_property": ["r²SCAN single point with band energies, 5 runs (58 atoms, 96 k-points, spin-polarised): from 39 s (bands at 1 k-point) to 2.3 min (bands at 320 k-points) on 16 vCPUs (AMD EPYC), summing to 7.3 min.", "BoltzTraP2, band interpolation and Boltzmann transport (58 atoms, 4 bands, 61 irreducible k-points): 3 s on 4 vCPUs (AMD EPYC).", "Together these used 1.9 vCPU-hours."]}}